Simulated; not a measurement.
{"formula": "CH3CoNa3O7P2", "space_group": "P2_1/m", "property": "surface energy and band edges", "of": {"face": "(1 0 0)", "termination": "half a plane of Co, with 3 O at 0.65 Å beneath it as cut"}, "method": {"name": "r²SCAN+rVV10 on a slab, with HSE06 for the band edges that are marked so", "program": "dft"}, "notes": ["The cut leaves half of one plane on each side, and a face that ends in a whole plane can have very different values.", "The cut breaks 10.5 Co–O (2.00 to 2.21 Å) and 7.0 Na–O (2.26 Å) bonds per nm², for the two new faces together.", "The slab is bare and stoichiometric. A learned potential (PET-OMat) chose its cut and starting positions, from which r²SCAN+rVV10 relaxed it, with its middle held.", "The remaining notes are on the crystal's structure and ground state.", "Without a U, the gap in r²SCAN+rVV10 of a compound with moments on an open d shell can be several times too narrow.", "r²SCAN+rVV10 can choose the wrong magnetic order, or give one to a crystal that really has none."], "caution": "Some of these results are doubtful; see the notes after them.", "values": {"surface_energy_J_per_m2": null, "ionisation_energy_eV": null, "electron_affinity_eV": null}, "structure": {"cell": {"a": 7.588, "b": 7.291, "c": 7.862, "beta": 117.97}, "sites": [["Na", "2e", 0.382, 0.25, 0.2731], ["Na", "4f", 0.2005, 0.002, 0.4731], ["Co", "2a", 0, 0, 0], ["H", "2e", 0.121, 0.25, 0.8796], ["H", "4f", 0.4738, 0.13, 0.9545], ["C", "2e", 0.5645, 0.25, 0.9637], ["P", "2e", 0.6032, 0.25, 0.7536], ["P", "2e", 0.7851, 0.25, 0.1979], ["O", "2e", 0.1035, 0.25, -0.0066], ["O", "2e", 0.3977, 0.25, 0.5763], ["O", "2e", 0.7068, 0.25, 0.3456], ["O", "4f", 0.095, 0.5748, 0.7827], ["O", "4f", 0.2826, 0.5733, 0.2381]], "relaxed_in": "r²SCAN+rVV10", "starting_structure": "a measured one from the Crystallography Open Database", "slab": {"atoms": 102, "thickness_A": 20.1, "surface_cell": {"a": 7.29, "b": 7.86, "gamma": 90.0}}}, "ground_state": {"method": "r²SCAN+rVV10", "program": "dft", "energy_above_hull_meV_per_atom": 74, "magnetic_order": "antiferromagnetic"}, "notes_on_the_results": {"notes": ["The slab, or the cell that it's set against, may not have kept the crystal's state of spins and orbitals, since the slab has under a quarter of that cell's gap. So its figures are unreliable, and none is given as a value."], "on_the_method": {"known_error": "None applies, since it gives no value."}}, "run_times": {"this_property": ["The learned potential PET-OMat, first guess at the structure, which DFT may not use (34 atoms): 13 s on 4 vCPUs (AMD EPYC).", "The learned potential PET-OMat, screening and relaxations of candidate slabs, 4 runs: from 4.7 min (at most 96 atoms, 1 face) to 28 min (at most 200 atoms, 11 faces) on 16 vCPUs (AMD EPYC), summing to 49 min.", "r²SCAN+rVV10 single point, 17 runs (spin-polarised): from 19 s (34 atoms, 30 k-points) to 5.3 min (170 atoms, 6 k-points, cell with vacuum) on 16 vCPUs, summing to 30 min.", "r²SCAN+rVV10 relaxation in a fixed cell, 8 runs (spin-polarised, cell with vacuum): from 77 s (68 atoms, 9 k-points, 6 steps) to 9.4 min (102 atoms, 6 k-points, 6 steps) on 16 vCPUs (Intel Xeon), summing to 40 min.", "r²SCAN+rVV10 single point with band energies, 5 runs (spin-polarised): from 18 s (34 atoms, 3×3×3 k-mesh, bands at 1 k-point) to 6.8 min (102 atoms, 16 k-points, bands at 20 k-points, cell with vacuum) on 16 vCPUs, summing to 14 min.", "HSE06 single point with band energies (34 atoms, 3×3×3 k-mesh, bands at 6 k-points, spin-polarised): 3.2 min on 16 vCPUs (Intel Xeon).", "HSE06 single point, 4 runs (spin-polarised, cell with vacuum): from 3.7 min (68 atoms, 4 k-points) to 5.0 min (68 atoms, 9 k-points) on 16 vCPUs, summing to 17 min.", "Together these used 41 vCPU-hours.", "These runs were for 4 cuts of its faces together."]}}